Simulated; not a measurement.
{"material": "amorphous Ge₃₄As₂₆Se₃₁Te₉", "family": "infrared chalcogenide glasses", "design": {"base": "Ge", "second": "Se", "second_percent": 31, "third": "As", "third_percent": 26, "fourth": "Te", "fourth_percent": 9}, "nominal_atomic_percent": {"As": 26.0, "Ge": 34.0, "Se": 31.0, "Te": 9.0}, "method": "One cell of this glass, which learned potentials quenched from the melt and DFT then relaxed. One cell's values scatter about the glass's. The melts were cooled under a load, which was chosen to bring six trial glasses near their measured densities. So fast a quench leaves more disorder than a real glass has, and the composition may really crystallise or unmix. VASP then calculated the cells in r²SCAN+rVV10 at one k-point, without spin. A cell counts as relaxed if no force is over 0.15 eV/Å. A learned potential proposes how the ions follow a strain or a field, and directions in which it slides are pinned. That can leave one cell's modulus a fifth too high. The moduli are Voigt's averages, an upper bound. Neighbours are counted within 0.4 Å of the sum of their covalent radii but not across four-membered rings, and their means are over the atoms. The mean bond length averages each kind of bond's median. The formation energy is from the elements' crystals and molecules, whose runs had their own cutoff and k-meshes, with no correction. The electrons' responses are plain r²SCAN's. The spectrum is of independent electrons on a finer mesh, with the empty bands raised by HSE06's shift. Tauc's line is fitted where α is 100,000 to 400,000 per cm. The index is at 1550 nm, from that spectrum alone. The index leaves out the defects' absorption, below the Tauc gap or under 0.25 eV in r²SCAN. A nearly gapless cell's index can be a fifth from the others'.", "check_against_measurements": {"summary": "Against measurements on chalcogenide films and glasses, this method's mean error, and its root-mean-square error in a change, were: density 3% low and 4% (32 cases, and 1 with no value); Young's modulus 14% low and 20% (32 cases); index 7% high and 11% (18 cases); dielectric constant κ 4% high and 24% (8 cases, and 2 with no value); Tauc gap 22% low and 29% (27 cases). Over amorphous materials of all sorts, they were 1% high and 2% for 50 bond lengths, and 1% high and 13% for 53 coordination numbers. Between like materials the Tauc gap did no better than predicting no change. There were too few cases to judge dielectric constant κ. No formation energy or thermal conductivity was compared.", "properties": {"density": {"bar": "met", "least_change_taken_as_resolved": "10%"}, "Young's modulus": {"bar": "missed, with an error in a change of 20%, against a bar of 13% and 44% for predicting no change", "least_change_taken_as_resolved": "22%"}, "refractive index": {"bar": "missed, with an error in a change of 11%, against a bar of 3.5% and 22% for predicting no change", "least_change_taken_as_resolved": "13%"}, "mean bond length": {"bar": "missed, with an error in a change of 2.7% among films, against a bar of 2% and 22% for predicting no change", "least_change_taken_as_resolved": "4%"}, "mean coordination number": {"bar": "missed, with an error in a change of 13% (15% among films), against a bar of 10% and 69% for predicting no change", "least_change_taken_as_resolved": "17%"}}, "failed": {"Tauc gap, between like materials": "an error in a change of 29%, against a bar of 9% and 24% for predicting no change"}}, "atoms_in_the_cell": {"As": 26, "Ge": 34, "Se": 31, "Te": 9}, "density_g_per_cm3": 4.822, "youngs_modulus_gpa": 30.039, "mean_coordination": 2.94, "mean_bond_length_angstrom": 2.486, "formation_energy_ev_per_atom": -0.026, "static_dielectric_constant": 15.674, "refractive_index": 3.699, "tauc_gap_ev": 0.838, "bulk_modulus_gpa": 22.671, "shear_modulus_gpa": 11.742, "electronic_dielectric_constant": 11.266, "hse06_gap_between_levels_at_gamma_ev": 0.829, "failures": [], "structure_from_the_learned_potential": {"cubic_cell_side_angstrom": 13.948, "positions_angstrom": {"As": [[11.765, 5.222, 5.49], [7.674, 1.633, 0.465], [5.474, 7.419, 12.11], [1.345, 0.601, 10.613], [5.823, 9.342, 13.649], [3.104, 6.422, 8.434], [2.409, 2.689, 11.993], [9.377, 11.068, 5.423], [0.38, 1.73, 3.634], [8.725, 7.184, 1.505], [11.038, 0.859, 4.264], [8.349, 9.099, 13.734], [4.452, 2.438, 13.503], [8.559, 9.35, 3.893], [7.239, 13.879, 3.747], [5.063, 3.8, 5.992], [3.423, 6.498, 13.278], [0.913, 2.589, 13.891], [1.294, 0.16, 0.221], [9.53, 5.729, 13.587], [7.329, 2.211, 2.806], [0.279, 3.601, 9.634], [12.806, 2.109, 12.59], [0.941, 5.993, 9.596], [13.527, 0.089, 1.976], [13.679, 13.759, 12.255]], "Ge": [[8.809, 12.033, 8.79], [1.18, 10.579, 11.197], [4.155, 4.591, 0.716], [11.888, 3.883, 8.872], [4.47, 9.795, 9.49], [2.783, 2.29, 3.185], [5.544, 10.69, 11.581], [9.792, 0.416, 0.881], [1.123, 7.417, 0.097], [11.821, 10.744, 4.996], [9.516, 13.224, 3.103], [2.685, 12.542, 10.793], [9.277, 10.892, 1.938], [9.894, 1.795, 6.207], [7.794, 4.036, 13.842], [7.426, 1.615, 8.869], [1.921, 5.23, 11.726], [6.324, 10.415, 3.883], [0.884, 13.804, 5.182], [6.431, 9.603, 7.563], [0.396, 9.904, 2.817], [11.115, 9.618, 10.913], [2.25, 10.375, 4.425], [11.9, 1.606, 0.828], [4.146, 3.146, 8.197], [10.705, 7.469, 4.817], [0.299, 9.667, 13.273], [3.851, 7.605, 5.335], [7.746, 13.278, 12.248], [1.639, 2.824, 7.74], [7.927, 7.095, 12.37], [9.79, 2.677, 3.185], [8.556, 4.761, 10.274], [3.125, 5.363, 6.149]], "Se": [[6.838, 3.836, 11.662], [13.035, 12.48, 6.135], [8.435, 7.105, 10.02], [7.881, 0.658, 6.715], [2.579, 8.744, 10.755], [5.095, 1.181, 9.168], [13.856, 5.633, 13.079], [8.934, 0.709, 10.462], [1.288, 0.494, 7.459], [12.151, 10.917, 2.658], [11.404, 5.9, 7.754], [4.555, 4.969, 9.661], [4.439, 12.694, 12.385], [2.849, 4.622, 2.708], [5.82, 11.399, 5.981], [4.146, 1.779, 5.106], [6.313, 5.226, 1.422], [2.466, 9.197, 6.5], [12.701, 8.664, 5.682], [11.903, 9.676, 13.256], [7.916, 11.037, 10.975], [11.36, 3.748, 1.754], [1.085, 4.173, 5.825], [2.842, 12.663, 4.359], [4.089, 1.127, 1.53], [11.6, 1.773, 7.833], [3.53, 11.874, 8.692], [10.721, 4.064, 10.965], [9.981, 12.753, 13.154], [7.87, 3.865, 8.236], [1.467, 10.938, 0.95]], "Te": [[9.256, 9.504, 7.593], [11.39, 12.226, 9.912], [9.324, 4.257, 5.235], [4.166, 8.993, 3.028], [6.251, 7.3, 6.275], [13.324, 10.203, 9.305], [6.532, 12.156, 1.811], [0.743, 7.328, 2.7], [11.244, 7.33, 2.199]]}}, "structure_relaxed_by_dft": {"cubic_cell_side_angstrom": 14.027, "positions_angstrom": {"As": [[11.796, 5.223, 5.601], [7.756, 1.605, 0.506], [5.291, 7.516, 12.242], [1.501, 0.754, 10.821], [5.804, 9.496, 13.673], [2.98, 6.525, 8.405], [2.612, 2.595, 12.142], [9.575, 11.104, 5.391], [0.38, 1.729, 3.726], [8.683, 7.253, 1.562], [11.077, 0.891, 4.333], [8.305, 9.148, 13.783], [4.549, 2.228, 13.734], [8.601, 9.42, 3.885], [7.336, 13.912, 3.771], [5.122, 3.85, 6.043], [3.397, 6.204, 13.196], [1.06, 2.641, 14.02], [1.284, 0.169, 0.264], [9.483, 5.804, 13.731], [7.356, 2.176, 2.855], [0.258, 3.808, 9.453], [13.021, 2.303, 12.7], [0.687, 6.227, 9.172], [13.559, 0.166, 2.011], [13.761, 13.979, 12.343]], "Ge": [[9.07, 12.078, 8.759], [1.231, 10.711, 11.253], [4.206, 4.46, 0.749], [11.851, 3.911, 8.955], [4.444, 9.795, 9.413], [2.805, 2.259, 3.311], [5.625, 10.739, 11.472], [9.911, 0.416, 0.899], [1.223, 7.283, 14.002], [12.0, 10.717, 4.939], [9.631, 13.275, 3.147], [2.765, 12.676, 10.879], [9.316, 10.934, 1.891], [9.883, 1.802, 6.277], [7.835, 4.02, 13.987], [7.379, 1.693, 8.952], [1.624, 5.161, 11.387], [6.407, 10.512, 3.955], [0.8, 13.847, 5.258], [6.678, 9.723, 7.681], [0.544, 9.855, 2.728], [11.239, 9.648, 11.118], [2.273, 10.388, 4.442], [11.988, 1.7, 0.823], [4.119, 3.209, 8.218], [10.782, 7.489, 4.879], [0.493, 9.608, 13.306], [4.002, 7.667, 5.42], [7.795, 13.355, 12.245], [1.648, 2.88, 7.617], [7.762, 7.096, 12.518], [9.802, 2.682, 3.232], [8.553, 4.834, 10.397], [3.199, 5.436, 6.142]], "Se": [[6.83, 3.921, 11.815], [13.037, 12.517, 6.194], [8.362, 7.203, 10.186], [7.801, 0.767, 6.747], [2.66, 8.858, 10.915], [5.038, 1.246, 9.255], [13.757, 5.766, 12.968], [8.909, 0.819, 10.532], [1.155, 0.545, 7.505], [12.463, 10.967, 2.624], [11.245, 5.905, 7.844], [4.341, 5.028, 9.734], [4.581, 12.759, 12.389], [2.883, 4.564, 2.757], [5.888, 11.47, 6.03], [4.132, 1.776, 5.269], [6.335, 5.179, 1.476], [2.497, 9.192, 6.51], [12.884, 8.646, 5.629], [12.153, 9.64, 13.402], [8.016, 11.142, 10.967], [11.342, 3.814, 1.787], [1.161, 4.277, 5.688], [2.79, 12.703, 4.451], [4.052, 0.962, 1.696], [11.572, 1.775, 7.927], [3.483, 11.937, 8.749], [10.752, 4.145, 11.085], [10.051, 12.845, 13.197], [7.798, 3.958, 8.355], [1.678, 10.904, 0.919]], "Te": [[9.618, 9.605, 7.65], [11.522, 12.304, 10.102], [9.35, 4.273, 5.293], [4.26, 9.014, 3.104], [6.356, 7.35, 6.42], [13.349, 10.261, 9.403], [6.613, 12.214, 1.83], [0.763, 7.274, 2.583], [11.209, 7.347, 2.219]]}}, "run_times": ["melt and quench on a learned NEP in LAMMPS, and an anneal on PET-MAD-S 1.6, 6 runs (100 atoms): 1,273 to 1,375 s each on 4 vCPUs (AMD EPYC, Intel Xeon).", "r²SCAN+rVV10 relaxation in VASP, 6 runs (100 atoms): 599 to 1,976 s each on 16 vCPUs (AMD EPYC).", "r²SCAN response to a field in VASP, 4 runs (100 atoms): 1,107 to 2,864 s each on 16 vCPUs (AMD EPYC, Intel Xeon).", "r²SCAN+rVV10 force constants in VASP, 4 runs (100 atoms): 442 to 902 s each on 16 vCPUs (AMD EPYC, Intel Xeon).", "r²SCAN+rVV10 elastic constants in VASP, 6 runs (100 atoms): 671 to 1,324 s each on 16 vCPUs (AMD EPYC, Intel Xeon).", "HSE06 levels in VASP, 4 runs (100 atoms): 121 to 235 s each on 16 vCPUs (AMD EPYC, Intel Xeon).", "r²SCAN optical spectrum in VASP, 4 runs (100 atoms): 538 to 773 s each on 16 vCPUs (AMD EPYC)."]}